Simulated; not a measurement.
{"formula": "ScInSe2", "space_group": "R3m", "property": "point defect", "of": {"defect": "Mg on Sc's site"}, "method": {"name": "r²SCAN+rVV10 supercell at one k-point, searched from several starting structures in PBEsol, corrected for its size, and set against HSE06's band edges", "program": "VASP 6.6.1, with our DFT code for the band edges and the permittivity, and pydefect 0.10.1 for the correction", "known_error": "Twenty-four acceptors' levels were 0.26 eV from measured ones on average, and mostly too deep; formation energies were 0.5 eV off for Schottky and Frenkel pairs, nearly all in halides, and a like calculation of neutral oxygen vacancies was 0.8 eV off; those tests had no host whose gap r²SCAN closes."}, "caution": "Some of these results are doubtful; see the notes after them.", "structure": {"cell": {"a": 3.869, "c": 23.192}, "sites": [["Sc", "3a", 0, 0, 0], ["In", "3a", 0, 0, 0.168], ["Se", "3a", 0, 0, 0.3999], ["Se", "3a", 0, 0, 0.6007]], "relaxed_in": "r²SCAN+rVV10", "starting_structure": "a calculated one from the Alexandria database"}, "values": {"host_band_gap_eV": 0.4, "stable_charges": [0, -1], "transition_levels": [{"charges": "0/-1", "above_valence_band_eV": 0.0, "below_conduction_band_eV": 0.39, "kind": "shallow acceptor"}], "formation_energy_with_fermi_level_at_valence_band_top_eV": {"0": 0.26, "-1": 0.26}, "formation_energy_with_fermi_level_in_mid_gap_eV": 0.06, "growth_for_these_energies": {"favours_the_defect": "most", "chemical_potentials_from_elements_at_0_K_eV": {"Mg": -1.64, "Sc": -2.98}, "in_equilibrium_with": ["the phases into which the crystal would decompose, in its place", "elemental In", "solid InSe from the Materials Project", "solid Sc₂Se₃ from the Materials Project", "solid MgSe from the Materials Project"]}}, "ground_state": {"method": "r²SCAN+rVV10", "program": "our DFT code", "energy_above_hull_meV_per_atom": 46, "magnetic_order": "none"}, "notes_on_the_results": {"notes": ["Charges from +1 to −1 were calculated, in a supercell of 48 atoms whose images lie 11.2 Å apart. There, at one mean-value k-point, away from Γ, VASP relaxed eight defect structures with PBEsol, and then, with r²SCAN+rVV10, the best at each charge that the defect held. A relaxation stops, often at its first step in the second functional, once it is predicted to gain under 4 meV more in the first or 8 meV in the second, and that gain is counted. One that runs out of steps may have up to 50 meV left. The size correction (after Kumagai and Oba) uses a static permittivity of 31 to 83 by axis. That permittivity may not be converged.", "Aligned by the mean electrostatic potential, HSE06's valence-band top lies 0.08 eV below r²SCAN+rVV10's, and its conduction-band bottom 0.24 eV above r²SCAN+rVV10's, whose gap is 0.08 eV with the supercell's settings. Unless it is said below, a deep level stays put while those edges move, so its depth changes by that edge's shift.", "The level (0/−1) is shallow: no deeper state of its hole was found by a search that began in PBEsol, and a hydrogen-like model with a calculated band mass of 0.23 free-electron masses binds it by under 0.01 eV.", "At a charge of −1, it has 6 Se at 2.74 Å, where Sc had 6 Se at 2.71 Å.", "These energies put the crystal 46 meV per atom above its competing phases of other formulas, so it is taken as level with them, which narrows the chemical potentials' range or fixes them.", "With the Fermi level less than 0.14 eV below the conduction-band bottom its energy is below zero, so it would form until it had pushed the Fermi level back.", "With so narrow a gap in r²SCAN the bands are far from parabolic, so the band mass is rough, and so is a shallow level's depth. Only the nearest neighbours are listed, so longer bonds may be left out.", "The remaining notes are on the crystal's structure and ground state.", "Another structure of this formula, one built by analogy with a form of TlScSe₂, in space group R-3m, lies 10 meV per atom below the crystal.", "In r²SCAN+rVV10, a gap as narrow as this crystal's is often half the real one, or less."]}, "run_times": {"this_property": ["Our DFT code, r²SCAN single point, 3 runs (4 atoms): from 7 s (100 k-points) to 36 s (2,646 k-points) on 4 vCPUs (AMD EPYC), summing to 52 s.", "Our DFT code, r²SCAN single point with band energies, 3 runs (4 atoms, 256 k-points): from 11 s (bands at 19 k-points) to 20 s (bands at 151 k-points) on 4 vCPUs (AMD EPYC), summing to 43 s.", "Our DFT code, HSE06 single point with band energies (4 atoms, 196 k-points, bands at 2 k-points): 53 s on 16 vCPUs (AMD EPYC).", "Our DFT code, r²SCAN single point with band energies (4 atoms, 256 k-points, bands at 4 k-points): 7 s on 4 vCPUs (AMD EPYC).", "Our DFT code, r²SCAN DFPT Γ-point phonons, permittivity and Born charges with their ground state (4 atoms, 256 k-points, 500-point k-mesh for the density and further k-points of its own for the field's response): 35 s on 16 vCPUs (AMD EPYC).", "Our DFT code, r²SCAN DFPT Γ-point phonons with their ground state (4 atoms, 1,323 k-points): 27 s on 16 vCPUs (AMD EPYC).", "pydefect, finite-size charge corrections, 7 runs: 2 to 3 s each on 4 vCPUs, summing to 17 s.", "Its runs, timed or not, include those on the perfect crystal, and any on an element, but not those behind its hull of competing phases."]}}